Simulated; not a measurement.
{"formula": "Ni4Cu", "space_group": "Immm", "property": "relaxed structure and formation energy", "method": {"name": "r²SCAN", "program": "dft", "known_error": "On magnetic metals in our tests, it missed measured formation enthalpies by 0.08 eV per atom and volumes by 2% on average. Its competing phases and elements may have used any of our builds. Put on one zero, their energies agreed within 0.13 meV per atom in nine of ten, but about one magnetic run in fifty ended in another state."}, "notes": ["A learned potential took the relaxation's first steps, and DFT finished it. No distortion of lower symmetry was looked for, except any that an order of spins or orbitals brings, so the crystal may be unstable against one.", "The hull is built from a list of measured and predicted phases of these elements, in the same method. Most of those were relaxed by a learned potential and then loosely by DFT, which in a few left the potential's cell as it was.", "In our tests the cohesive energies of 22 transition metals missed by 0.4 eV per atom on average, and a compound carries its elements' errors in proportion.", "The states at the Fermi level are averaged over about 0.1 eV.", "A label such as Ni1 counts that element's sites, in the structure's order.", "The formation energy is relative to ferromagnetic fcc Ni and fcc Cu.", "Our list of phases has no other structure of this formula, so none was compared.", "r²SCAN can give a metal moments that are too large, or that the real one lacks, and can choose the wrong order."], "values": {"formation_energy_eV_per_atom": 0.035, "energy_above_hull_meV_per_atom": 35, "cohesive_energy_eV_per_atom": 4.47, "band_gap_eV": 0.0, "states_at_fermi_level_per_eV_per_atom": 0.99, "unenhanced_sommerfeld_coefficient_mJ_per_K2_per_mol_of_atoms": 2.33, "density_g_per_cm3": 9.29, "volume_Å3_per_atom": 10.66, "magnetic_order": "ferromagnetic", "kind_of_order_is_decided_in_this_method": true, "net_moment_μB_per_formula_unit": 2.64, "dimensions_of_bonding": 3, "is_polar": false, "nearest_neighbours_Å": {"Ni–Ni": 2.44, "Cu–Cu": 2.47}, "neighbours": {"Ni1": "11 Ni (1 at 2.44, 8 at 2.46 and 2 at 2.47 Å) and 1 Cu at 2.49 Å [cuboctahedron]", "Ni2": "8 Ni at 2.44 to 2.53 Å and 4 Cu at 2.48 Å [cuboctahedron]", "Cu": "2 Cu at 2.47 Å and 10 Ni (8 at 2.48 and 2 at 2.49 Å) [cuboctahedron]"}, "lowest_mixture_of_other_formulas": [{"formula": "Ni", "share_of_atoms": 0.8}, {"formula": "Cu", "share_of_atoms": 0.2}], "energy_above_that_mixture_meV_per_atom": 35}, "structure": {"cell": {"a": 2.469, "b": 3.49, "c": 12.376}, "sites": [["Ni", "4i", 0, 0, 0.2009], ["Ni", "4i", 0, 0, 0.3979], ["Cu", "2a", 0, 0, 0]], "relaxed_in": "r²SCAN", "before_relaxation": {"source": "a calculated one from the Alexandria database", "space_group": "Immm", "cell": {"a": 2.493, "b": 3.539, "c": 12.515}, "sites": [["Ni", "4i", 0, 0, 0.201], ["Ni", "4i", 0, 0, 0.3982], ["Cu", "2a", 0, 0, 0]]}}, "notes_on_the_results": {"notes": ["The relaxed crystal is itself among the listed phases, one from Alexandria."]}, "run_times": {"relaxation_and_ground_state": ["The learned potential PET-OMat, first guess at the structure, which DFT may not use (5 atoms): 7 s on 4 vCPUs (Intel Xeon).", "r²SCAN single point, 11 runs: from 7 s (5 atoms, 560 k-points, light settings) to 67 s (10 atoms, 280 k-points, spin-polarised, light settings) on 4 vCPUs, summing to 4.2 min.", "r²SCAN single point, 8 runs (spin-polarised): from 10 s (10 atoms, 400 k-points, light settings) to 22 s (20 atoms, 160 k-points, light settings) on 16 vCPUs (AMD EPYC), summing to 2.4 min.", "r²SCAN relaxation, 2 runs (spin-polarised): 11 s (5 atoms, 675 k-points, 6 steps) and 16 s (10 atoms, 352 k-points, 5 steps) on 16 vCPUs (AMD EPYC).", "r²SCAN single point, 2 runs (5 atoms, 560 k-points, spin-polarised, light settings): 2.6 to 3.7 min each on 4 vCPUs (AMD EPYC).", "r²SCAN single point, 5 runs (10 atoms, 400 k-points, spin-polarised, light settings): 20 to 51 s each on 16 vCPUs (AMD EPYC), summing to 2.7 min.", "r²SCAN single point with band energies (5 atoms, 1,620 k-points, bands at 591 k-points, spin-polarised): 15 s on 16 vCPUs (AMD EPYC).", "Together these used 2.3 vCPU-hours."]}}